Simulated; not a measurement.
{"formula": "Hf3Ni4Si2", "space_group": "P-62m", "property": "Bader charges", "method": {"name": "r²SCAN, with Bader's analysis of the density", "program": "our DFT code", "known_error": "In our tests on over 100 crystals, our DFT code's and VASP's mean charges of an element differed by 0.01 e in the median, and by about 0.3 e at most, in perchlorates, where our DFT code's match a calculation with all the electrons."}, "notes": ["Sites are numbered by element in the order of the structure's list, and are given only where an element's atoms differ by 0.05 e or more.", "A Bader charge is not an oxidation state: in a salt it's usually smaller, and in an alloy it also counts how the atoms share the space.", "Our own script averages the atoms' charges, and gives any maximum of the density on a bond between two like atoms of a non-metal or metalloid to those atoms.", "Electrons between the atoms, as in an electride, count as an atom's unless the density has a maximum there.", "The values leave out spin–orbit coupling."], "structure": {"cell": {"a": 6.262, "c": 3.8}, "sites": [["Hf", "3f", 0.3948, 0, 0], ["Ni", "1a", 0, 0, 0], ["Ni", "3g", 0.7543, 0, 0.5], ["Si", "2d", "1/3", "2/3", 0.5]], "relaxed_in": "r²SCAN", "starting_structure": "a calculated one from the Alexandria database"}, "values": {"mean_charges_e": {"Hf": 1.61, "Ni": -0.63, "Si": -1.17}, "charges_of_unlike_sites_e": {"Ni1": -0.71, "Ni2": -0.6}, "mean_basin_volumes_Å3": {"Hf": 13.2, "Ni": 13.6, "Si": 17.5}}, "ground_state": {"method": "r²SCAN", "program": "our DFT code", "energy_above_hull_meV_per_atom": 77, "magnetic_order": "none"}, "run_times": {"this_property": ["Our DFT code, r²SCAN single point with Bader charges (9 atoms, 832 k-points): 56 s on 4 vCPUs (AMD EPYC)."]}}